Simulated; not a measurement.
{"formula": "NiAuSb2", "space_group": "P-3m1", "property": "relaxed structure and formation energy", "method": {"name": "r²SCAN", "program": "dft", "known_error": "On compounds other than oxides and halides in our tests, it missed measured formation enthalpies by 0.06 eV per atom and volumes by 1.6% on average. Its competing phases and elements may have used any of our builds. Put on one zero, their energies agreed within 0.13 meV per atom in nine of ten, but about one magnetic run in fifty ended in another state."}, "notes": ["A learned potential took the relaxation's first steps, and DFT finished it. No distortion of lower symmetry was looked for, except any that an order of spins or orbitals brings, so the crystal may be unstable against one.", "The values with spin–orbit coupling rest on a further run, with no atom moved. All the others leave it out.", "The hull is built from a list of measured and predicted phases of these elements, in the same method. Most of those were relaxed by a learned potential and then loosely by DFT, which in a few left the potential's cell as it was.", "In our tests the cohesive energies of 22 transition metals missed by 0.4 eV per atom on average, and a compound carries its elements' errors in proportion.", "The states at the Fermi level are averaged over about 0.1 eV.", "The formation energy is relative to ferromagnetic fcc Ni, fcc Au and rhombohedral Sb.", "Our list of phases has no other structure of this formula, so none was compared."], "structure": {"cell": {"a": 4.171, "c": 5.407}, "sites": [["Ni", "1a", 0, 0, 0], ["Au", "1b", 0, 0, 0.5], ["Sb", "2d", "1/3", "2/3", 0.2036]], "relaxed_in": "r²SCAN", "before_relaxation": {"source": "a calculated one, made by putting other elements into a structure from the Materials Project or the Crystallography Open Database and relaxing it with the learned potential PET-OMat", "space_group": "P-3m1", "cell": {"a": 4.229, "c": 5.397}, "sites": [["Ni", "1a", 0, 0, 0], ["Au", "1b", 0, 0, 0.5], ["Sb", "2d", "1/3", "2/3", 0.2037]]}}, "values": {"formation_energy_eV_per_atom": -0.138, "energy_above_hull_meV_per_atom": 12, "cohesive_energy_eV_per_atom": 3.43, "band_gap_eV": 0.0, "states_at_fermi_level_per_eV_per_atom": 0.4, "unenhanced_sommerfeld_coefficient_mJ_per_K2_per_mol_of_atoms": 0.95, "density_g_per_cm3": 10.18, "volume_Å3_per_atom": 20.36, "magnetic_order": "none", "formation_energy_with_spin_orbit_eV_per_atom": -0.135, "band_gap_with_spin_orbit_eV": 0.0, "states_at_fermi_level_with_spin_orbit_per_eV_per_atom": 0.41, "dimensions_of_bonding": 3, "is_polar": false, "nearest_neighbours_Å": {"Ni–Sb": 2.65, "Ni–Au": 2.7}, "neighbours": {"Ni": "6 Sb at 2.65 Å and 2 Au at 2.70 Å", "Au": "2 Ni at 2.70 Å and 6 Sb at 2.89 Å", "Sb": "3 Ni at 2.65 Å and 3 Au at 2.89 Å"}, "shortest_distances_of_other_pairs_Å": {"Sb–Sb": 3.26}, "lowest_mixture_of_other_formulas": [{"formula": "NiSb", "space_group": "P6_3/mmc", "share_of_atoms": 0.5, "formation_energy_eV_per_atom": -0.255, "structure_is_from": "the Materials Project"}, {"formula": "AuSb2", "space_group": "Pa-3", "share_of_atoms": 0.375, "formation_energy_eV_per_atom": -0.059, "structure_is_from": "the Materials Project"}, {"formula": "Au", "share_of_atoms": 0.125}], "energy_above_that_mixture_meV_per_atom": 12}, "notes_on_the_results": {"notes": ["The relaxed crystal is itself among the listed phases, one built by analogy.", "No lower state came from starting with parallel or opposed spins."]}, "run_times": {"relaxation_and_ground_state": ["r²SCAN single point, 9 runs: from 3 s (4 atoms, 486 k-points, light settings) to 20 s (8 atoms, 288 k-points, spin-polarised, light settings) on 4 vCPUs, summing to 84 s.", "r²SCAN single point (8 atoms, 288 k-points, spin-polarised, light settings): 12 s on 16 vCPUs (AMD EPYC).", "r²SCAN relaxation, 2 runs (4 atoms, 5 steps): 6 s (525 k-points) and 31 s (2,916 k-points) on 4 vCPUs.", "r²SCAN single point with band energies (4 atoms, 800 k-points, bands at 304 k-points): 11 s on 4 vCPUs (AMD EPYC 9R45).", "r²SCAN single point with density of states (4 atoms, 2,112 k-points): 14 s on 4 vCPUs (Intel Xeon 6975P-C).", "r²SCAN+SOC single point with density of states (4 atoms, 2,112 k-points): 11 s on 16 vCPUs (AMD EPYC).", "Together these used 16 vCPU-minutes."]}}